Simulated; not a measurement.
{"formula": "BiSe2", "space_group": "C2/m", "property": "surface energy and band edges", "of": {"face": "(3 1 -2)", "termination": "Se, with Se at 0.21 Å, Se at 0.40 Å and Bi at 0.65 Å beneath it as cut"}, "method": {"name": "r²SCAN+rVV10 on a slab, with HSE06 for the band edges that are marked so", "program": "dft", "known_error": "In our tests on ten faces, ionisation energies were on average 0.4 eV off in HSE06 and 0.8 in r²SCAN, and up to 1.1 and 1.7 too low (MgO), and seven faces' affinities 0.3 and 0.4 eV off on average, and up to 0.9 and 1.2; the surface energy is untested."}, "notes": ["Layers, chains or molecules can stay where the learned potential left them, with forces under the limit, so the outer atoms' moves are unsure.", "The slab is bare and stoichiometric. A learned potential (PET-OMat) chose its cut and starting positions, from which r²SCAN+rVV10 relaxed it, with its middle held. A reconstruction may have been missed.", "The remaining notes are on the crystal's structure and ground state.", "The ground state's two gaps alone don't show whether spin–orbit coupling has inverted the bands.", "Without spin–orbit coupling, the gap in r²SCAN+rVV10 of a compound of Pb, Bi or Po can be far wider than the real one, as it is in PbTe and Bi₂Te₃.", "With spin–orbit coupling a gap in r²SCAN+rVV10 is usually too narrow, unless the bands are inverted, so it needn't be nearer the real one than the gap without."], "caution": "Some of these results are doubtful; see the notes after them.", "structure": {"cell": {"a": 16.75, "b": 4.163, "c": 12.068, "beta": 127.48}, "sites": [["Bi", "4i", 0.1102, 0, 0.3941], ["Bi", "4i", 0.1988, 0, 0.0945], ["Se", "4i", 0.1551, 0, 0.8367], ["Se", "4i", 0.2895, 0, 0.6558], ["Se", "4i", 0.4152, 0, 0.4567], ["Se", "4i", 0.4635, 0, 0.0591]], "relaxed_in": "r²SCAN+rVV10", "starting_structure": "a calculated one from the Materials Project", "slab": {"atoms": 72, "thickness_A": 19.5, "surface_cell": {"a": 9.85, "b": 10.45, "gamma": 92.4}}}, "values": {"surface_energy_J_per_m2": 0.42, "ionisation_energy_eV": 5.14, "electron_affinity_eV": 4.2, "ionisation_energy_hse06_eV": 5.32, "electron_affinity_hse06_eV": 4.08, "gap_at_face_eV": 0.94, "tensile_surface_stress_averaged_over_directions_N_per_m": -0.1, "outer_atoms_move_out_from_slab_middle_A": {"Se": 0.06}}, "ground_state": {"method": "r²SCAN+rVV10", "program": "dft", "energy_above_hull_meV_per_atom": 15, "magnetic_order": "none"}, "notes_on_the_results": {"notes": ["The cut breaks 7.8 Bi–Se (2.92 to 3.00 Å) bonds per nm², besides 1.9 Bi–Se (3.57 Å) contacts, for the two new faces together.", "The values leave out spin–orbit coupling, which takes the crystal's gap from 0.94 to 0.48 eV, and can move both band edges. If it inverts the bands, the real face may have states that cross the gap."]}, "run_times": {"this_property": ["The learned potential PET-OMat, first guess at the structure, which DFT may not use (12 atoms): 8 s on 4 vCPUs (AMD EPYC).", "The learned potential PET-OMat, screening and relaxations of candidate slabs, 3 runs (at most 128 atoms): from 86 s (1 face) to 5.7 min (16 faces) on 16 vCPUs (Intel Xeon), summing to 8.8 min.", "r²SCAN+rVV10 single point, 10 runs: from 11 s (12 atoms, 99 k-points) to 4.5 min (72 atoms, 9 k-points, cell with vacuum) on 16 vCPUs, summing to 18 min.", "r²SCAN+rVV10 single point, 2 runs: 19 s (12 atoms, 45 k-points) and 1.8 min (24 atoms, 6 k-points, cell with vacuum) on 4 vCPUs (AMD EPYC).", "r²SCAN+rVV10 single point (60 atoms, 39 k-points, cell with vacuum): 4.3 min on 32 vCPUs (AMD EPYC).", "r²SCAN+rVV10 relaxation in a fixed cell, 7 runs (cell with vacuum): from 3.9 min (24 atoms, 8 k-points, 6 steps) to 45 min (60 atoms, 18 k-points, 8 steps) on 16 vCPUs (AMD EPYC), summing to 1.8 h.", "r²SCAN+rVV10 single point with band energies, 2 runs (cell with vacuum): 4.9 min (36 atoms, 15 k-points, bands at 35 k-points) and 10 min (72 atoms, 9 k-points, bands at 14 k-points) on 16 vCPUs (AMD EPYC).", "r²SCAN+rVV10 single point with band energies, 2 runs (12 atoms, bands at 1 k-point): 17 s (24 k-points) and 21 s (54 k-points) on 4 vCPUs (AMD EPYC).", "HSE06 single point with band energies (12 atoms, 54 k-points, bands at 4 k-points): 5.2 min on 16 vCPUs (Intel Xeon).", "HSE06 single point, 2 runs (cell with vacuum): 7.2 min (24 atoms, 6 k-points) and 68 min (36 atoms, 5 k-points) on 16 vCPUs (AMD EPYC).", "HSE06 single point (48 atoms, 4 k-points, cell with vacuum): 92 min on 32 vCPUs (AMD EPYC).", "Together these used 113 vCPU-hours.", "These runs were for 3 cuts of its faces together."]}}